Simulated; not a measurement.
{"formula": "Zr4Ru2N", "space_group": "Fd-3m", "property": "orbital make-up of the electronic states", "method": {"name": "r²SCAN, with Löwdin's projections of the states", "program": "our DFT code", "known_error": "In our tests on 61 crystals, our DFT code and VASP agreed within 0.05 eV on a centre and 1 point on a share nine times in ten, but another choice of orbitals often changes a share by 10 to 60% of itself, and typically moves a centre by 0.1 eV, or by 0.3 for an early metal's d and 0.7 for a metal's p."}, "notes": ["Our DFT code projects the states on free atoms' orbitals, made orthogonal by Löwdin's method, and our own script averages over energy, so counts and shares are approximate.", "A shell's centre is the mean energy of the middle 80% of its filled states, over all its element's atoms, and its marks are the means around their 10% and 90% points. Its count includes its share of the bonds, so a formally empty shell has one too.", "What a shell has below the lowest energy that is counted, as in the 2s bands of N, O and F, is left out, so its count can be short.", "Energies are from the Fermi level, and states are counted down to −12 eV. A shell may have gaps between its marks, so its centre is a mean and needn't be a level. Weight in a distant band can pull a mark far out, and the centre too.", "Densities of states are of both spins, and are converged to about 5%, except beside narrow peaks and in dips. Those at the Fermi level are averaged over about 0.1 eV, so beside a steep edge they take in its tail.", "The rest of the states lies in shells that aren't named, such as most elements' outer s, or in no orbital, as between the atoms. Most metals' empty p shells aren't projected on, so their neighbours' counts and shares take in part of that weight."], "values": {"filled_shells": {"Zr 4d": {"electrons_per_atom": 2.8, "centre_eV": -2.46, "lower_mark_eV": -4.7, "upper_mark_eV": -0.5}, "Ru 4d": {"electrons_per_atom": 7.3, "centre_eV": -2.45, "lower_mark_eV": -3.8, "upper_mark_eV": -1.1}, "N 2p": {"electrons_per_atom": 4.1, "centre_eV": -4.7, "lower_mark_eV": -5.8, "upper_mark_eV": -2.9}}, "states_at_the_fermi_level_per_eV_per_atom": 0.36, "mean_states_per_eV_per_atom_in_ranges_from_the_fermi_level": {"−1.5 to 0 eV": 0.66, "−0.3 to 0 eV": 0.46, "0 to 0.3 eV": 0.58, "0 to 1.5 eV": 0.84}, "shares_at_the_fermi_level_percent": {"Zr 4d": 53, "Ru 4d": 25, "N 2p": 1, "the rest": 21}, "states_at_the_fermi_level_per_eV_per_atom_of_its_element": {"Zr 4d": 0.34, "Ru 4d": 0.31, "N 2p": 0.027}}, "structure": {"origin_choice": 2, "cell": {"a": 12.362}, "sites": [["Zr", "16c", 0, 0, 0], ["Zr", "48f", 0.4409, 0.125, 0.125], ["Ru", "32e", 0.2119, 0.2119, 0.2119], ["N", "16d", 0.5, 0.5, 0.5]], "relaxed_in": "r²SCAN", "starting_structure": "a calculated one from the Materials Project"}, "ground_state": {"method": "r²SCAN", "program": "our DFT code", "energy_above_hull_meV_per_atom": 64, "magnetic_order": "none"}, "notes_on_the_results": {"notes": ["Within 1.5 eV of the Fermi level the density of states, per eV and atom and averaged over about 0.1 eV, is highest (1.44) at +1.10 eV. It stays above half of that from +0.88 to +1.43 eV. Within 1.5 eV of the Fermi level it is lowest (0.36) at the Fermi level."]}, "run_times": {"this_property": ["Our DFT code, r²SCAN single point with density of states (28 atoms, 5×5×5 k-mesh, 9×9×9 k-mesh for the density of states): 44 s on 16 vCPUs (AMD EPYC)."]}}